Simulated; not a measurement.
{"formula": "CaAg2CrF8", "space_group": "P2/m", "property": "orbital make-up of the electronic states", "method": {"name": "r²SCAN+U (U = 1 eV on Cr), with Löwdin's projections of the states", "program": "our DFT code", "known_error": "In our tests on eleven compounds of Cr to Ni, VASP's U, which acts on other orbitals than our DFT code's, gave the d states 1 to 9 points more of the valence edge, in one made the lowest empty state another band's, and moved the d states' centre up by up to 0.4 eV and the anion's p down by up to 0.6 in the five where those were compared, while another choice of orbitals often changes a share by 10 to 60% of itself."}, "notes": ["Our DFT code projects the states on free atoms' orbitals, made orthogonal by Löwdin's method, and our own script averages over energy, so counts and shares are approximate.", "A shell's centre is the mean energy of the middle 80% of its filled states, over all its element's atoms, and its marks are the means around their 10% and 90% points. Its count includes its share of the bonds, so a formally empty shell has one too.", "What a shell has below the lowest energy that is counted, as in the 2s bands of N, O and F, is left out, so its count can be short.", "Energies are from the valence-band top, and states are counted down to −12 eV. A shell may have gaps between its marks, so its centre is a mean and needn't be a level. Weight in a distant band can pull a mark far out, and the centre too.", "The U lowers the filled states of the shell that it acts on and raises the empty ones, so these figures depend on its size.", "The shares of the highest filled and the lowest empty state are means over any states that are degenerate with them. Those within 0.3 eV can differ, since a flatter band nearby can outweigh that state.", "The rest of the states lies in shells that aren't named, such as most elements' outer s, or in no orbital, as between the atoms. Most metals' empty p shells aren't projected on, so their neighbours' counts and shares take in part of that weight.", "The empty d shell of Ca is projected on for the shares, and not for the counts.", "The d shell of Ca is wide enough to take in part of the neighbours' states, so its weight in the filled states can be too high.", "The remaining notes are on the crystal's structure and ground state.", "r²SCAN+U can choose the wrong magnetic order, or give one to a crystal that really has none."], "caution": "The crystal's structure or ground state is in some doubt; see the notes after the results.", "values": {"filled_shells": {"Ag 4d": {"electrons_per_atom": 9.6, "centre_eV": -1.84, "lower_mark_eV": -4.5, "upper_mark_eV": -0.7}, "Cr 3d": {"electrons_per_atom": 3.8, "centre_eV": -2.5, "lower_mark_eV": -5.5, "upper_mark_eV": -0.4}, "F 2p": {"electrons_per_atom": 5.7, "centre_eV": -4.05, "lower_mark_eV": -5.4, "upper_mark_eV": -2.2}}, "shares_within_0.3_eV_of_the_valence_band_top_percent": {"Ag 4d": 57, "F 2p": 25, "Cr 3d": 15, "the rest": 3}, "shares_within_0.3_eV_of_the_conduction_band_bottom_percent": {"Ag 4d": 63, "F 2p": 31, "Cr 3d": 4, "the rest": 2}, "shares_of_the_highest_filled_state_percent": {"Ag 4d": 49, "F 2p": 29, "Cr 3d": 20, "the rest": 3}, "shares_of_the_lowest_empty_state_percent": {"Ag 4d": 65, "F 2p": 26, "Cr 3d": 5, "the rest": 4}, "other_spins_edge_below_the_valence_band_top_eV": 0.51, "other_spins_edge_above_the_conduction_band_bottom_eV": 3.39, "top_and_bottom_have_opposite_spins": false}, "structure": {"cell": {"a": 4.779, "b": 6.753, "c": 5.305, "beta": 94.91}, "sites": [["Ag", "2i", 0, 0.2631, 0], ["Ca", "1g", 0.5, 0, 0.5], ["Cr", "1h", 0.5, 0.5, 0.5], ["F", "2m", 0.1119, 0, 0.237], ["F", "2n", 0.1605, 0.5, 0.2813], ["F", "4o", 0.3743, 0.2868, 0.7013]], "relaxed_in": "r²SCAN+U (U = 1 eV on Cr)", "starting_structure": "a calculated one from the Alexandria database"}, "ground_state": {"method": "r²SCAN+U", "program": "our DFT code", "energy_above_hull_meV_per_atom": 48, "magnetic_order": "ferrimagnetic", "kind_of_order_is_decided_in_this_method": false}, "notes_on_the_results": {"notes": ["The remaining notes are on the crystal's structure and ground state.", "The magnetic order is undecided, since the lowest states are too close to rank with confidence.", "The gap depends on the order: in r²SCAN+U and on the same k-points, another state, with opposed spins and no net moment, has a gap that is 0.10 eV wider.", "The electrons with a U may settle in several states, and this is the lowest that a search found in this cell.", "The crystal has moments on Ag, which has no U, and in our tests on such compounds so narrow a gap in r²SCAN+U was typically a seventh of HSE06's."]}, "run_times": {"this_property": ["Our DFT code, r²SCAN+U single point with density of states, 2 runs (12 atoms, 180 k-points, 1,056-point k-mesh for the density of states, spin-polarised): 51 to 60 s each on 16 vCPUs (AMD EPYC).", "Of these, the runs added for the analysis of the shells (methods run: r²SCAN+U) used 16 vCPU-minutes.", "Of these, the runs added for the analysis of the band edges (methods run: r²SCAN+U) used 14 vCPU-minutes.", "A calculation may also rest on runs that weren't added for it."]}}